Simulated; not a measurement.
{"formula": "Zr2MnAg", "space_group": "P4/mmm", "property": "relaxed structure and formation energy", "method": {"name": "r²SCAN", "program": "dft", "known_error": "On magnetic metals in our tests, it missed measured formation enthalpies by 0.08 eV per atom and volumes by 2% on average. Its competing phases and elements may have used any of our builds. Put on one zero, their energies agreed within 0.13 meV per atom in nine of ten, but about one magnetic run in fifty ended in another state."}, "notes": ["A learned potential took the relaxation's first steps, and DFT finished it. No distortion of lower symmetry was looked for, except any that an order of spins or orbitals brings, so the crystal may be unstable against one.", "The hull is built from a list of measured and predicted phases of these elements, in the same method. Most of those were relaxed by a learned potential and then loosely by DFT, which in a few left the potential's cell as it was.", "In our tests the cohesive energies of 22 transition metals missed by 0.4 eV per atom on average, and a compound carries its elements' errors in proportion.", "The states at the Fermi level are averaged over about 0.1 eV.", "The formation energy is relative to ω-Zr (lower in r²SCAN than its usual form), antiferromagnetic δ-Mn (lower in r²SCAN than its usual form) and fcc Ag.", "Our list of phases has no other structure of this formula, so none was compared.", "r²SCAN can give a metal moments that are too large, or that the real one lacks, and can choose the wrong order."], "values": {"formation_energy_eV_per_atom": -0.062, "energy_above_hull_meV_per_atom": 69, "cohesive_energy_eV_per_atom": 4.43, "band_gap_eV": 0.0, "states_at_fermi_level_per_eV_per_atom": 0.65, "unenhanced_sommerfeld_coefficient_mJ_per_K2_per_mol_of_atoms": 1.54, "density_g_per_cm3": 7.4, "volume_Å3_per_atom": 19.37, "magnetic_order": "ferrimagnetic", "kind_of_order_is_decided_in_this_method": true, "net_moment_μB_per_formula_unit": 2.05, "dimensions_of_bonding": 3, "is_polar": false, "nearest_neighbours_Å": {"Zr–Mn": 2.91, "Zr–Ag": 3.06}, "neighbours": {"Zr": "4 Mn at 2.91 Å, 4 Ag at 3.06 Å and 4 Zr at 3.08 Å [cuboctahedron]", "Mn": "8 Zr at 2.91 Å and 4 Mn at 3.08 Å [cuboctahedron]", "Ag": "8 Zr at 3.06 Å and 4 Ag at 3.08 Å [cuboctahedron]"}, "lowest_mixture_of_other_formulas": [{"formula": "Zr2Ag", "space_group": "I4/mmm", "share_of_atoms": 0.375, "formation_energy_eV_per_atom": -0.097, "structure_is_from": "the Materials Project"}, {"formula": "ZrMn2", "space_group": "P6_3/mmc", "share_of_atoms": 0.375, "formation_energy_eV_per_atom": -0.171, "structure_is_from": "the Materials Project"}, {"formula": "ZrAg", "space_group": "P4/nmm", "share_of_atoms": 0.25, "formation_energy_eV_per_atom": -0.123, "structure_is_from": "the Materials Project"}], "energy_above_that_mixture_meV_per_atom": 69}, "structure": {"cell": {"a": 3.084, "c": 8.142}, "sites": [["Zr", "2g", 0, 0, 0.2365], ["Mn", "1c", 0.5, 0.5, 0], ["Ag", "1d", 0.5, 0.5, 0.5]], "relaxed_in": "r²SCAN", "before_relaxation": {"source": "a calculated one from the Alexandria database", "space_group": "P4/mmm", "cell": {"a": 3.148, "c": 7.459}, "sites": [["Zr", "2g", 0, 0, 0.2115], ["Mn", "1c", 0.5, 0.5, 0], ["Ag", "1d", 0.5, 0.5, 0.5]]}}, "run_times": {"relaxation_and_ground_state": ["The learned potential PET-OMat, first guess at the structure, which DFT may not use (4 atoms): 11 s on 4 vCPUs (AMD EPYC).", "r²SCAN single point, 4 runs (4 atoms, spin-polarised): from 11 s (128 k-points) to 19 s (512 k-points, light settings) on 4 vCPUs (AMD EPYC), summing to 65 s.", "r²SCAN relaxation, 3 runs (4 atoms, spin-polarised): from 16 s (576 k-points, 9 steps) to 23 s (576 k-points, 6 steps) on 4 vCPUs (AMD EPYC), summing to 59 s.", "r²SCAN relaxation, 4 runs (spin-polarised): from 14 s (8 atoms, 288 k-points, 5 steps) to 23 s (4 atoms, 2,700 k-points, 6 steps) on 16 vCPUs (AMD EPYC), summing to 71 s.", "r²SCAN single point, 12 runs (spin-polarised, light settings): from 9 s (4 atoms, 384 k-points) to 31 s (16 atoms, 128 k-points) on 4 vCPUs (AMD EPYC), summing to 3.2 min.", "r²SCAN single point, 3 runs (spin-polarised): from 16 s (16 atoms, 128 k-points, light settings) to 55 s (16 atoms, 676 k-points) on 16 vCPUs (AMD EPYC), summing to 91 s.", "r²SCAN single point with band energies (4 atoms, 2,704 k-points, bands at 270 k-points, spin-polarised): 13 s on 16 vCPUs (AMD EPYC).", "Together these used 69 vCPU-minutes."]}}